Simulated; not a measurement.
{"material": "amorphous Fe₆₀Co₂₉Nb₁₁", "nominal_atomic_percent": {"Co": 29.0, "Fe": 60.0, "Nb": 11.0}, "how_its_cells_were_made": "The learned potential PET-OMat-S 1.0 cooled 4 melts of about 100 atoms (starting temperature 1800 K) at 14 to 130 K/ps, with its pressure corrected to DFT's, to 45% of their starting temperature, and then to 300 K in a few ps. VASP, in r²SCAN at one k-point, with collinear spin from a ferromagnetic start, then relaxed each glass's atoms and volume at 0 K. So fast a quench leaves more disorder than a real glass has, and the composition may really crystallise or unmix.", "cell": "Number 1 of 4. One cell's values scatter about the glass's.", "atoms_in_the_cell": {"Co": 29, "Fe": 60, "Nb": 11}, "structure": {"method": "A learned potential's quench, relaxed in r²SCAN by VASP.", "cubic_cell_side_angstrom": 10.729, "positions_angstrom": {"Co": [[3.31, 2.63, 0.97], [4.73, 5.03, 3.94], [5.81, 2.97, 4.9], [2.6, 5.02, 2.67], [6.2, 7.73, 9.26], [0.95, 7.44, 5.46], [6.32, 9.97, 8.6], [1.54, 4.11, 0.37], [1.2, 2.16, 7.05], [0.08, 5.55, 1.79], [4.76, 4.63, 6.27], [9.63, 9.43, 1.5], [8.38, 6.73, 9.47], [2.08, 5.35, 9.09], [10.02, 8.56, 9.68], [8.27, 10.58, 6.48], [0.17, 2.84, 4.79], [5.53, 3.49, 8.38], [4.49, 8.06, 7.62], [8.4, 4.81, 0.64], [6.23, 6.7, 3.14], [7.88, 9.08, 10.51], [9.73, 8.82, 5.65], [8.02, 2.29, 1.37], [9.42, 0.65, 0.24], [2.35, 1.16, 2.88], [6.91, 0.76, 10.48], [4.36, 10.51, 7.04], [6.92, 5.34, 5.05]], "Fe": [[0.88, 9.68, 4.31], [6.7, 6.68, 0.81], [9.37, 6.44, 5.78], [2.58, 6.6, 7.1], [2.24, 0.53, 5.7], [8.65, 0.07, 8.84], [4.44, 2.94, 2.89], [2.47, 0.52, 8.27], [0.41, 5.33, 4.08], [5.89, 3.03, 0.51], [5.01, 0.86, 1.72], [0.17, 3.7, 8.87], [4.42, 2.07, 6.67], [2.35, 6.2, 0.73], [6.22, 9.01, 6.37], [9.46, 2.33, 7.12], [2.84, 8.55, 0.8], [6.22, 0.52, 5.5], [6.71, 1.49, 3.27], [4.1, 7.29, 2.58], [9.48, 3.69, 2.85], [10.6, 5.86, 10.06], [2.16, 2.45, 9.58], [0.02, 1.36, 9.17], [3.82, 9.41, 9.36], [7.17, 3.64, 6.78], [2.24, 8.99, 7.42], [2.79, 5.99, 4.83], [4.54, 5.77, 8.24], [1.89, 7.67, 9.38], [1.15, 9.97, 10.09], [5.12, 7.0, 5.28], [7.67, 7.8, 4.88], [3.96, 4.22, 10.09], [8.35, 8.5, 7.76], [4.35, 6.9, 10.36], [8.27, 1.92, 5.01], [4.21, 0.89, 4.3], [6.82, 1.41, 7.65], [10.72, 7.2, 7.81], [0.57, 7.85, 0.85], [8.96, 4.89, 8.1], [6.46, 5.11, 9.78], [1.13, 9.96, 1.94], [8.62, 6.01, 3.19], [10.08, 7.9, 3.36], [10.39, 0.69, 5.35], [2.99, 3.72, 7.67], [7.58, 10.65, 1.77], [3.41, 9.77, 2.78], [8.52, 10.1, 4.03], [1.16, 3.23, 2.56], [4.72, 5.13, 1.46], [9.1, 7.1, 0.95], [3.08, 0.22, 0.48], [10.14, 3.22, 0.53], [8.97, 4.21, 5.18], [7.66, 8.32, 2.35], [1.74, 7.5, 3.04], [1.04, 1.46, 0.75]], "Nb": [[5.42, 9.24, 0.68], [4.72, 1.32, 9.48], [6.91, 4.14, 2.75], [8.11, 2.77, 9.45], [0.57, 4.79, 6.62], [2.71, 3.27, 4.89], [6.89, 6.36, 7.24], [5.84, 9.47, 3.67], [3.34, 8.76, 5.16], [10.04, 1.13, 2.77], [0.07, 10.14, 7.44]]}}, "density": {"method": "The volume that VASP's r²SCAN gave after the learned potential's quench.", "known_error": "Against 31 measured amorphous metals it was 3% high on average, and its root-mean-square error in a change was 9%.", "g_per_cm3": 8.18}}